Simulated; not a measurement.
{"formula": "Sr2ZnSn2OS6", "space_group": "P-42_1m", "property": "relaxed structure and ground state", "method": {"name": "LAK", "program": "VASP 6.6.1", "in_general": "The crystal is relaxed with density functional theory in VASP, a plane-wave PAW code, using LAK, a meta-GGA functional, with spin. DFT starts from a learned potential's guess (PET-MAD or PET-OMat) where that lies near the starting structure, and from the starting structure too where the guess goes far. A few collinear magnetic orders are tried wherever a moment survives, and the relaxation keeps the starting symmetry unless such an order lowers it. All this is at 0 K, for perfectly ordered crystals, without zero-point energy, spin–orbit coupling, a Hubbard U or long-range dispersion forces. VASP gives the energies, forces and stresses, and our own optimiser moves the atoms and the cell, with the stress corrected for the finite cutoff."}, "caution": "Some of these results are doubtful; see the notes after them.", "structure": {"cell": {"a": 9.778, "c": 6.428}, "sites": [["Sr", "4e", 0.1576, 0.6576, 0.4918], ["Zn", "2a", 0, 0, 0], ["Sn", "4e", 0.3674, 0.8674, 0.9291], ["O", "2c", 0, 0.5, 0.2105], ["S", "4e", 0.3667, 0.8667, 0.2943], ["S", "8f", 0.0628, 0.1645, 0.2489]], "relaxed_in": "LAK", "starting_structure": "a measured one from the Crystallography Open Database", "before_relaxation": {"space_group": "P-42_1m", "cell": {"a": 9.664, "c": 6.33}, "sites": [["Sr", "4e", 0.1571, 0.6571, 0.4916], ["Zn", "2a", 0, 0, 0], ["Sn", "4e", 0.3664, 0.8664, 0.9294], ["O", "2c", 0, 0.5, 0.2106], ["S", "4e", 0.366, 0.866, 0.296], ["S", "8f", 0.0637, 0.1642, 0.2521]]}}, "values": {"volume_Å3_per_atom": 25.61, "density_g_per_cm3": 3.71, "formation_energy_eV_per_atom": -1.449, "band_gap_eV": 2.76, "least_direct_gap_eV": 2.81, "magnetic_order": "none"}, "measured": ["The calculation began from the structure of COD 1566786 (Cheng et al., Chemical Science, 2022, doi:10.1039/D2SC00099G)."], "notes_on_the_results": {"notes": ["Relaxed Sr₂ZnSn₂OS₆: space group P-42_1m, 24 atoms in the primitive cell, 25.61 Å³ per atom, 3.71 g/cm³", "Neighbours: Sr has 1 O at 2.83 Å and 7 S at 3.16 to 3.20 Å. Zn has 4 S at 2.35 Å [ZnS₄ tetrahedron, angles 94 to 118°]. Sn has 1 O at 2.04 Å and 3 S (1 at 2.35 and 2 at 2.39 Å) [SnOS₃ tetrahedron, angles 98 to 119°]. O has 2 Sn at 2.04 Å (128° apart) and 2 Sr at 2.83 Å. S1 has 1 Sn at 2.35 Å and 3 Sr (1 at 3.16 and 2 at 3.17 Å). S2 has 1 Zn at 2.35 Å, 1 Sn at 2.39 Å (Zn–S–Sn 108°) and 2 Sr at 3.18 and 3.20 Å. The shortest Sn–Sn distance is 3.67 Å, Zn–Sn 3.85 Å and Sr–Sn 3.93 Å.", "Formation energy: −1.449 eV per atom, from fcc Sr (space group Fm-3m), hcp Zn (space group P6_3/mmc), grey Sn (space group Fd-3m), O₂ molecules and orthorhombic S₈ (space group Fddd).", "Magnetism: no moments survive from a start with parallel spins.", "Band gap (LAK): 2.76 eV, indirect, from M to Γ. The least direct gap is 2.81 eV, at Γ.", "With the PAW file Sn_sv_GW, LAK's forces can be rough on this run's grid, so the atoms' positions and the cell may be slightly off, and with them the gap and its edges' k-points."], "on_the_method": {"caveats": ["With the PAW file Sn_sv_GW, LAK's forces can be rough on this run's grid, so the atoms' positions and the cell may be slightly off, and with them the gap and its edges' k-points."]}}, "run_times": {"this_calculation": ["The learned potential PET-MAD, first guess at the structure, which DFT may not use (24 atoms): 14 s on 4 vCPUs (AMD EPYC).", "VASP, LAK single point (24 atoms, 8 k-points, spin-polarised, light settings): 10 min on 4 vCPUs (AMD EPYC).", "VASP, LAK single point (24 atoms, 45 k-points): 8.7 min on 16 vCPUs (AMD EPYC).", "The learned potential PET-OMat, finite-difference Hessian to precondition DFT's relaxation (24 atoms): 13 s on 4 vCPUs (AMD EPYC).", "VASP, LAK relaxation (24 atoms, 8 k-points, 6 steps): 25 min on 16 vCPUs (AMD EPYC).", "VASP, LAK single point with band energies (24 atoms, 16 k-points, bands at 50 k-points): 25 min on 16 vCPUs (AMD EPYC).", "Together these used 16 vCPU-hours."]}}